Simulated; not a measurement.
{"formula": "GaVO4", "space_group": "Cmcm", "property": "relaxed structure and formation energy", "method": {"name": "r²SCAN", "program": "dft", "known_error": "On oxides and halides in our tests, it missed measured formation enthalpies by 0.07 eV per atom and volumes by 1% on average. Its competing phases and elements may have used one too. Put on one zero, their energies agreed within 0.13 meV per atom in nine of ten, but about one magnetic run in fifty ended in another state."}, "notes": ["A learned potential took the relaxation's first steps, and DFT finished it. No distortion of lower symmetry was looked for, except any that an order of spins or orbitals brings, so the crystal may be unstable against one.", "The hull is built from a list of measured and predicted phases of these elements, in the same method. Most of those were relaxed by a learned potential and then loosely by DFT, which in a few left the potential's cell as it was.", "In our tests the cohesive energies of 22 transition metals missed by 0.4 eV per atom on average, and a compound carries its elements' errors in proportion.", "A label such as O1 counts that element's sites, in the structure's order.", "The formation energy is relative to α-Ga, bcc V and O₂ molecules.", "In our tests on thirteen oxides of pentavalent V, the gap in r²SCAN was from 13% narrower than the measured one to 30% wider, and more often wider."], "values": {"formation_energy_eV_per_atom": -2.331, "energy_above_hull_meV_per_atom": 0, "cohesive_energy_eV_per_atom": 5.48, "band_gap_eV": 3.56, "gap_is_direct": false, "least_direct_gap_eV": 3.61, "density_g_per_cm3": 4.46, "volume_Å3_per_atom": 11.45, "magnetic_order": "none", "dimensions_of_bonding": 3, "is_polar": false, "nearest_neighbours_Å": {"V–O": 1.65, "Ga–O": 1.96}, "neighbours": {"Ga": "6 O (2 at 1.96 and 4 at 2.00 Å) [GaO₆ octahedron, angles 81 to 99°]", "V": "4 O (2 at 1.65 and 2 at 1.79 Å) [VO₄ tetrahedron]", "O1": "1 V at 1.65 Å and 1 Ga at 1.96 Å (V–O–Ga 132°)", "O2": "1 V at 1.79 Å and 2 Ga at 2.00 Å"}, "shortest_distances_of_other_pairs_Å": {"Ga–Ga": 3.01, "Ga–V": 3.3, "V–V": 3.8}, "lowest_mixture_of_other_formulas": [{"formula": "GaV3O9", "space_group": "C2/c", "share_of_atoms": 0.722, "formation_energy_eV_per_atom": -2.405, "structure_is_from": "Alexandria"}, {"formula": "Ga2O3", "space_group": "C2/m", "share_of_atoms": 0.278, "formation_energy_eV_per_atom": -2.087, "structure_is_from": "the Materials Project"}], "energy_above_that_mixture_meV_per_atom": -15}, "structure": {"cell": {"a": 5.576, "b": 8.194, "c": 6.017}, "sites": [["Ga", "4a", 0, 0, 0], ["V", "4c", 0, 0.3579, 0.25], ["O", "8f", 0, 0.238, 0.0297], ["O", "8g", 0.2338, 0.9794, 0.25]], "relaxed_in": "r²SCAN", "before_relaxation": {"source": "a calculated one from the Alexandria database", "space_group": "Cmcm", "cell": {"a": 5.666, "b": 8.363, "c": 6.132}, "sites": [["Ga", "4a", 0, 0, 0], ["V", "4c", 0, 0.3567, 0.25], ["O", "8f", 0, 0.2358, 0.03], ["O", "8g", 0.2331, 0.9779, 0.25]]}}, "notes_on_the_results": {"notes": ["Through its 6 O, Ga shares edges with 2 Ga, and corners with 6 V. Through its 4 O, V shares corners with 6 Ga.", "Another structure of this formula, one built by analogy in space group C2/m, lies 24 meV per atom above the crystal.", "The relaxed crystal is itself among the listed phases, one built by analogy with a form of InVO₄.", "No moments survive from a start with parallel spins.", "The band gap is indirect, from Γ to a point near k = (0.18, 1, 0). The least direct gap lies at Γ. Here k is in the reciprocal axes of the conventional cell."]}, "run_times": {"relaxation_and_ground_state": ["The learned potential PET-OMat, first guess at the structure, which DFT may not use (12 atoms): 10 s on 4 vCPUs (AMD EPYC).", "r²SCAN single point, 2 runs (12 atoms): 7 s (60 k-points, spin-polarised) and 8 s (288 k-points) on 4 vCPUs (AMD EPYC).", "r²SCAN relaxation (12 atoms, 60 k-points, 7 steps): 7 s on 4 vCPUs (AMD EPYC).", "r²SCAN single point with band energies, 2 runs (12 atoms, 60 k-points): 3 s (bands at 11 k-points) and 5 s (bands at 79 k-points) on 4 vCPUs (AMD EPYC).", "Together these used 2.7 vCPU-minutes."]}}